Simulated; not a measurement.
{"formula": "C10H18Al2N2O12", "space_group": "C2", "property": "electric field gradients and quadrupole couplings", "method": {"name": "r²SCAN+rVV10", "program": "dft", "known_error": "In our tests on 74 crystals, 83 quadrupole couplings of various elements lay typically 10% from the measured ones, and within 25% four times in five, though small ones can be far off."}, "notes": ["The gradients are for atoms at rest. Vzz is the tensor's principal value of largest size. A coupling is the size of eQVzz/h, for the isotope's tabulated quadrupole moment Q (Stone, IAEA, INDC(NDS)-0833, 2021). A site's number counts its element's sites in the structure's order.", "Our tests had no ²H, and no ¹⁴N in a molecule. Where water or a CH₃, NH₃ or NH₄ group turns, a measured coupling is an average, and can be far smaller.", "The remaining notes are on the crystal's structure and ground state.", "In a crystal of molecules, the gap in r²SCAN+rVV10 was typically 35 to 45% narrower than by G₀W₀ in our tests."], "caution": "Some of these results are doubtful; see the notes after them.", "values": {"sites": {"N": {"Vzz_1e21_V_per_m2": -8.63, "asymmetry": 0.06, "isotope": "14N", "quadrupole_coupling_size_MHz": 4.27, "highest_NQR_line_MHz": 3.26}, "H1": {"Vzz_1e21_V_per_m2": 2.63, "asymmetry": 0.1, "isotope": "2H", "quadrupole_coupling_size_MHz": 0.181, "highest_NQR_line_MHz": 0.141}, "H2": {"Vzz_1e21_V_per_m2": 2.65, "asymmetry": 0.17, "isotope": "2H", "quadrupole_coupling_size_MHz": 0.183, "highest_NQR_line_MHz": 0.145}, "H3": {"Vzz_1e21_V_per_m2": 3.64, "asymmetry": 0.06, "isotope": "2H", "quadrupole_coupling_size_MHz": 0.252, "highest_NQR_line_MHz": 0.192}, "H4": {"Vzz_1e21_V_per_m2": 2.7, "asymmetry": 0.11, "isotope": "2H", "quadrupole_coupling_size_MHz": 0.187, "highest_NQR_line_MHz": 0.145}, "H5": {"Vzz_1e21_V_per_m2": 2.62, "asymmetry": 0.08, "isotope": "2H", "quadrupole_coupling_size_MHz": 0.181, "highest_NQR_line_MHz": 0.14}, "H6": {"Vzz_1e21_V_per_m2": 2.61, "asymmetry": 0.1, "isotope": "2H", "quadrupole_coupling_size_MHz": 0.181, "highest_NQR_line_MHz": 0.14}, "H7": {"Vzz_1e21_V_per_m2": 2.6, "asymmetry": 0.08, "isotope": "2H", "quadrupole_coupling_size_MHz": 0.18, "highest_NQR_line_MHz": 0.138}, "H8": {"Vzz_1e21_V_per_m2": 3.02, "asymmetry": 0.13, "isotope": "2H", "quadrupole_coupling_size_MHz": 0.209, "highest_NQR_line_MHz": 0.163}, "H9": {"Vzz_1e21_V_per_m2": 2.63, "asymmetry": 0.09, "isotope": "2H", "quadrupole_coupling_size_MHz": 0.182, "highest_NQR_line_MHz": 0.14}, "Al": {"Vzz_1e21_V_per_m2": 1.3, "asymmetry": 0.55, "Vzz_axis": "along b (towards a neighbouring O)", "isotope": "27Al", "quadrupole_coupling_size_MHz": 4.61, "highest_NQR_line_MHz": 1.31}, "C1": {"Vzz_1e21_V_per_m2": 3.26, "asymmetry": 0.33}, "C2": {"Vzz_1e21_V_per_m2": 2.86, "asymmetry": 0.45}, "C3": {"Vzz_1e21_V_per_m2": 3.93, "asymmetry": 0.43}, "C4": {"Vzz_1e21_V_per_m2": 4.11, "asymmetry": 0.41}, "C5": {"Vzz_1e21_V_per_m2": 3.12, "asymmetry": 0.27}, "O1": {"Vzz_1e21_V_per_m2": -12.8, "asymmetry": 0.44, "isotope": "17O", "quadrupole_coupling_size_MHz": 7.93, "highest_NQR_line_MHz": 2.3}, "O2": {"Vzz_1e21_V_per_m2": 11.2, "asymmetry": 0.6, "isotope": "17O", "quadrupole_coupling_size_MHz": 6.92, "highest_NQR_line_MHz": 1.96}, "O3": {"Vzz_1e21_V_per_m2": -13.2, "asymmetry": 0.56, "isotope": "17O", "quadrupole_coupling_size_MHz": 8.15, "highest_NQR_line_MHz": 2.32}, "O4": {"Vzz_1e21_V_per_m2": -10.6, "asymmetry": 0.9, "isotope": "17O", "quadrupole_coupling_size_MHz": 6.54, "highest_NQR_line_MHz": 1.76}, "O5": {"Vzz_1e21_V_per_m2": -13.1, "asymmetry": 0.5, "isotope": "17O", "quadrupole_coupling_size_MHz": 8.11, "highest_NQR_line_MHz": 2.33}, "O6": {"Vzz_1e21_V_per_m2": 10.6, "asymmetry": 0.93, "isotope": "17O", "quadrupole_coupling_size_MHz": 6.55, "highest_NQR_line_MHz": 1.75}}}, "structure": {"cell": {"a": 10.904, "b": 9.443, "c": 7.569, "beta": 112.39}, "sites": [["N", "4c", 0.1511, 0.0003, 0.2013], ["H", "4c", 0.0214, 0.0655, 0.335], ["H", "4c", 0.0581, 0.5165, 0.2024], ["H", "4c", 0.1083, 0.8214, 0.8227], ["H", "4c", 0.1102, 0.0724, 0.9232], ["H", "4c", 0.1066, 0.2044, 0.0832], ["H", "4c", 0.1537, 0.5712, 0.6213], ["H", "4c", 0.1842, 0.1279, 0.4498], ["H", "4c", 0.2092, 0.532, 0.2256], ["H", "4c", 0.1919, 0.5902, 0.8658], ["Al", "4c", 0.118, 0.7788, 0.1665], ["C", "4c", 0.0754, 0.0959, 0.0369], ["C", "4c", 0.1257, 0.0371, 0.3746], ["C", "4c", 0.1333, 0.3825, 0.7619], ["C", "4c", 0.149, 0.9092, 0.5044], ["C", "4c", 0.2046, 0.5199, 0.7596], ["O", "4c", 0.0153, 0.3858, 0.7423], ["O", "4c", 0.0631, 0.7886, 0.9038], ["O", "4c", 0.1221, 0.5801, 0.1748], ["O", "4c", 0.1465, 0.7889, 0.4287], ["O", "4c", 0.1649, 0.9259, 0.6756], ["O", "4c", 0.2012, 0.2688, 0.7848]], "relaxed_in": "r²SCAN+rVV10", "starting_structure": "a measured one from the Crystallography Open Database"}, "ground_state": {"method": "r²SCAN+rVV10", "program": "dft", "energy_above_hull_meV_per_atom": 137, "magnetic_order": "none"}, "notes_on_the_results": {"notes": ["By Löwdin's projections, Al's p orbital along the axis of Vzz holds 0.42 electrons, and the two across it 0.40 each on average. These counts move charge from anions to cations, so they compare only between sites with like neighbours, and to about 0.03 electron. In our tests an imbalance of under 0.2 electron followed the gradient poorly.", "Where the asymmetry is near 1, Vzz's sign and axis say little."]}, "run_times": {"this_property": ["r²SCAN+rVV10 single point with electric field gradients (44 atoms, 5×5×5 k-mesh): 29 s on 16 vCPUs (AMD EPYC).", "r²SCAN+rVV10 single point (44 atoms, 5×5×5 k-mesh): 29 s on 16 vCPUs (AMD EPYC).", "Together these used 15 vCPU-minutes."]}}